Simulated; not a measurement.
{"molecule": "NiCl2(py)", "what": "How dichloro(pyridine)nickel ionises, takes up an electron and breaks into ions, in the gas", "formula": "C5H5Cl2NNi", "ligands": {"py": "pyridine"}, "about": "Each species is calculated as one molecule in vacuum, in its lowest form found. Molecules are chosen to fill series, and some have never been made.", "series": ["The ions of MCl2(py), in the gas", "The ions of NiCl2L (L neutral), in the gas", "Ions by the loss of Cl from MCl2(py), in the gas", "Ions by the loss of Cl from NiCl2L (L neutral), in the gas", "Ions by the loss of py from MCl2(py), in the gas", "Ions by the loss of L from NiCl2L (L neutral), in the gas"], "method": {"program": "PySCF 2.15.1, with density fitting. Our own code converges most of its orbitals, by direct minimisation, moves the atoms, and does some of its sums in a faster order.", "structures": "Relaxed in ωB97X-D3(BJ) and def2-TZVP (def2-SVP on C and H past 12 atoms), with core potentials beyond Kr, and with diffuse s and p functions for an anion. Differences of its forces gave the harmonic vibrations. Hirshfeld's charges and spins rest on spherical, spin-restricted Hartree–Fock atoms in their ground configurations, with fractional fillings.", "search": "A neutral's shapes, conformers and spins were searched with the learned potential OrbMol-v2, and then with DFT. Each ion was relaxed in its likely spins, first in def2-SVP, from the neutral's structure, from forms that the potential proposed and, with up to 8 atoms, from stretched and bent ones. It's the lowest form that any start reached, even if its bonds changed. Other isomers weren't searched for, and may lie lower. For NiCl2(py)⁻, a low form with other bonds that the search had passed over was then tried in ωB97M-V. Whatever its spin, such a further form is given only if, with the shared terms, it's over 0.05 eV below the first in ωB97M-V, and below it in another functional too.", "energies": "Differences of single points on those structures, with all electrons and scalar relativity (X2C), in x2c-TZVPPall with diffuse s, p and d functions (on H, x2c-TZVPall with a diffuse s). Each electronic state is the lowest found in ωB97X-D3(BJ), and the other methods start from it. Open shells are unrestricted, and so is a singlet where that was found to lower it. The main method is ωB97M-V, whose VV10 term is added after convergence, and B2GP-PLYP is a double hybrid. Each species has the spin that is lowest in ωB97M-V, unless all three other functionals put another lower. PBE0, and r²SCAN more so, tend to spread a hole or an extra electron too widely, which makes such ions too stable. An anion counts only if it holds its electron, in ωB97M-V and at its own structure, since the energy of one that doesn't depends on the basis.", "shared_terms": "Every method's value includes the same spin–orbit shift, from two-component X2C with Boettger's screening, in a split-valence basis, with 30% exact and 70% non-collinear Slater exchange, whose spin part is scaled where a transition metal's spin would otherwise change. In tests that scaling itself lowered a state by up to 0.14 eV (2% of an ionisation energy), and which states had it isn't recorded. The shift can also miss much of a degenerate level's lowering, which matters most in small radicals of heavy metals. Adiabatic values and thresholds are for 0 K, with the same unscaled zero-point energies. Vertical ones have none. An affinity is positive where the anion lies below the neutral.", "neutrals_whose_search_was_refined_in_PBE0-D3(BJ)_in_dft": ["NiCl2(py)", "NiCl2", "pyridine"]}, "checks_against_measurements": ["On 24 measured vertical ionisation energies of transition metals' compounds (d⁰ and d¹⁰ halides and oxides, metallocenes and two carbonyls), ωB97M-V is off by a mean of 0.22 eV (2.3%), which passes the limit of 5% that was set beforehand, as do its trends. It had no case like this one, so this counts as unchecked.", "On 23 measured adiabatic ionisation energies of transition metals' compounds (small oxides, carbonyls, Cp compounds and three monofluorides), ωB97M-V is off by a mean of 0.22 eV (2.9%), which passes the limit of 5% that was set beforehand, as do its trends. It had no case like this one, so this counts as unchecked.", "On 36 measured adiabatic electron affinities of transition metals' compounds (mostly oxides and carbonyls, with only two halides), ωB97M-V is off by a mean of 0.20 eV (9.8%), which passes the limit of 12% that was set beforehand, as do its trends. It had no case like this one, so this counts as unchecked.", "On 14 measured vertical detachment energies (two thirds of them of metal halides' closed-shell anions), ωB97M-V is off by a mean of 0.13 eV (2.7%), but that is too few to judge. It gave no value for 1 more. Its mean signed error is -2.0%, and its largest is 0.22 eV. Its differences between related molecules are 17% off, and 5 of the 5 that are clearly not zero have the right sign. The other methods' mean errors are PBE0-D3(BJ) 11.1% on 14, r²SCAN-D4 15.0% on 14, B2GP-PLYP-D3(BJ) 5.4% on 14, CCSD(T) 1.2% on 14.", "On 16 measured thresholds of dissociative ionisation (of halomethanes, three hydrides and three carbonyls), ωB97M-V is off by a mean of 0.25 eV (2.1%), which passes the limit of 3% that was set beforehand, as do its trends. It had no case like this one, so this counts as unchecked.", "Vertical affinities and the other thresholds have no check of their own."], "check_of_the_search": "120 of these molecules, of up to 25 atoms, were drawn at random and calculated again from other starts, with twice the search. Of 63 main-group ones, 59 kept their ionisation energies and adiabatic affinity within 0.05 eV (about 0.5% of an ionisation energy), and in 1 a value changed by over 0.2 eV or only one search found the ion. Of 57 with a transition metal, 54 kept their ionisation energies and adiabatic affinity within 0.05 eV (about 0.5% of an ionisation energy), and in none a value changed by over 0.2 eV or only one search found the ion.", "check_in_a_second_code": "Psi4 1.11 repeated ωB97M-V's single points for 56 small molecules drawn at random, from its own first guess and with no search for the electronic state. Of 99 adiabatic ionisation energies and affinities, 88 agree within 0.02 eV (about 0.2% of an ionisation energy, or 1% of an affinity), and 9 differ by over 0.1 eV. In 8 of those Psi4's total energies are the higher, as they would be if it stopped in a higher state. The median difference is 0.3 meV. ", "doubts": ["Some of these results are doubtful; see the notes after them."], "ionisation": {"vertical_ionisation_energy": {"eV": {"ωB97M-V": 9.9, "PBE0-D3(BJ)": 9.5, "r²SCAN-D4": 9.0, "B2GP-PLYP-D3(BJ)": 10.1}, "agreement": "They agree on its sign, and span 1.10 eV (11% of ωB97M-V's).", "of_which_eV": {"spin–orbit": -0.01}}, "adiabatic_ionisation_energy": {"eV": {"ωB97M-V": 9.51, "PBE0-D3(BJ)": 9.31, "r²SCAN-D4": 9.31, "B2GP-PLYP-D3(BJ)": 9.49}, "agreement": "They agree on its sign, and span 0.20 eV (2% of ωB97M-V's).", "of_which_eV": {"zero-point": 0.0, "spin–orbit": -0.01}}, "the_ion's_relaxation_from_the_neutral's_structure_in_ωB97M-V_eV": -0.39, "the_orbital_that_is_emptied_in_ωB97M-V": {"percent_on": {"Cl 3p": 66, "Ni 3d": 33}, "rms_radius_Å": 2.0, "without_that_electron_it_is_a": "quartet"}}, "attachment": {"vertical_electron_affinity": {"eV": {"ωB97M-V": 1.82, "PBE0-D3(BJ)": 1.8, "r²SCAN-D4": 1.92, "B2GP-PLYP-D3(BJ)": 2.32}, "agreement": "They agree on its sign, and span 0.52 eV (29% of ωB97M-V's).", "of_which_eV": {"spin–orbit": -0.01}}, "adiabatic_electron_affinity": {"eV": {"ωB97M-V": 1.93, "PBE0-D3(BJ)": 1.88, "r²SCAN-D4": 1.94, "B2GP-PLYP-D3(BJ)": 2.39}, "agreement": "They agree on its sign, and span 0.51 eV (26% of ωB97M-V's).", "of_which_eV": {"zero-point": 0.04, "spin–orbit": -0.01}}, "anion's_vertical_detachment_energy": {"eV": {"ωB97M-V": 2.06, "PBE0-D3(BJ)": 2.02, "r²SCAN-D4": 2.11, "B2GP-PLYP-D3(BJ)": 2.51}, "agreement": "They agree on its sign, and span 0.49 eV (24% of ωB97M-V's).", "of_which_eV": {"spin–orbit": -0.01}}, "the_ion's_relaxation_from_the_neutral's_structure_in_ωB97M-V_eV": -0.07, "the_extra_electron's_orbital_in_the_relaxed_anion_in_ωB97M-V": {"percent_on": {"Ni 3d": 91, "Cl 3p": 8}, "rms_radius_Å": 1.0, "without_that_electron_it_is_a": "triplet"}}, "breaking": {"a_threshold_is": "The least energy that an electron has to bring, for two parts at rest in their lowest forms. An ion can appear later than that, since no barrier or rate of breaking is calculated, and attachment happens only at the molecule's resonances, which aren't calculated either. A negative threshold means that the step gives out energy. To break a bond into neutrals or an ion pair, an electron usually has to excite the molecule first, which can take several eV more than the energy given. Only the breaks that are listed were calculated, and another, such as one within a ligand or the loss of H2 or HX, may need less.", "breaks": [{"parts": [{"species": "NiCl(py)", "name": "chloro(pyridine)nickel", "spins": {"NiCl(py)": "doublet", "NiCl(py)⁺": "triplet", "NiCl(py)⁻": "singlet"}, "in_ωB97M-V_eV": {"adiabatic ionisation energy": 7.38, "adiabatic electron affinity": 0.96}}, {"species": "Cl", "name": "chlorine atom", "spins": {"Cl": "doublet", "Cl⁺": "triplet", "Cl⁻": "singlet"}, "in_ωB97M-V_eV": {"adiabatic ionisation energy": 12.99, "adiabatic electron affinity": 3.59}}], "thresholds": [{"bond dissociation energy at 0 K": "NiCl2(py) → NiCl(py) + Cl", "eV": {"ωB97M-V": 3.33, "PBE0-D3(BJ)": 3.42, "r²SCAN-D4": 3.54, "B2GP-PLYP-D3(BJ)": 2.84}, "agreement": "They agree on its sign, and span 0.70 eV (21% of ωB97M-V's).", "of_which_eV": {"zero-point": -0.05, "spin–orbit": -0.07}}, {"dissociative ionisation": "e⁻ + NiCl2(py) → NiCl(py)⁺ + Cl + 2 e⁻", "eV": {"ωB97M-V": 10.71, "PBE0-D3(BJ)": 10.63, "r²SCAN-D4": 10.75, "B2GP-PLYP-D3(BJ)": 10.64}, "agreement": "They agree on its sign, and span 0.12 eV (1% of ωB97M-V's).", "of_which_eV": {"zero-point": -0.04, "spin–orbit": -0.05}, "dissociation_energy_of_NiCl2(py)⁺_into_these_in_ωB97M-V_eV": 1.2}, {"dissociative ionisation": "e⁻ + NiCl2(py) → NiCl(py) + Cl⁺ + 2 e⁻", "eV": {"ωB97M-V": 16.32, "PBE0-D3(BJ)": 16.39, "r²SCAN-D4": 16.57, "B2GP-PLYP-D3(BJ)": 15.72}, "agreement": "They agree on its sign, and span 0.85 eV (5% of ωB97M-V's).", "of_which_eV": {"zero-point": -0.05, "spin–orbit": -0.04}, "dissociation_energy_of_NiCl2(py)⁺_into_these_in_ωB97M-V_eV": 6.81}, {"dissociative attachment": "e⁻ + NiCl2(py) → NiCl(py)⁻ + Cl", "eV": {"ωB97M-V": 2.38, "PBE0-D3(BJ)": 2.31, "r²SCAN-D4": 2.18, "B2GP-PLYP-D3(BJ)": 1.93}, "agreement": "They agree on its sign, and span 0.45 eV (19% of ωB97M-V's).", "of_which_eV": {"zero-point": -0.15, "spin–orbit": -0.04}, "dissociation_energy_of_NiCl2(py)⁻_into_these_in_ωB97M-V_eV": 4.31}, {"dissociative attachment": "e⁻ + NiCl2(py) → NiCl(py) + Cl⁻", "eV": {"ωB97M-V": -0.25, "PBE0-D3(BJ)": -0.1, "r²SCAN-D4": -0.03, "B2GP-PLYP-D3(BJ)": -0.67}, "agreement": "They leave its sign open, as one is within 0.05 eV of zero, and span 0.64 eV (256% of ωB97M-V's).", "of_which_eV": {"zero-point": -0.05, "spin–orbit": -0.03}, "dissociation_energy_of_NiCl2(py)⁻_into_these_in_ωB97M-V_eV": 1.68}, {"ion pair": "e⁻ + NiCl2(py) → NiCl(py)⁺ + Cl⁻ + e⁻", "eV": {"ωB97M-V": 7.12, "PBE0-D3(BJ)": 7.11, "r²SCAN-D4": 7.18, "B2GP-PLYP-D3(BJ)": 7.13}, "agreement": "They agree on its sign, and span 0.07 eV (1% of ωB97M-V's).", "of_which_eV": {"zero-point": -0.04, "spin–orbit": -0.01}}]}, {"parts": [{"species": "NiCl2", "name": "nickel dichloride", "spins": {"NiCl2": "triplet", "NiCl2⁺": "doublet", "NiCl2⁻": "doublet"}, "in_ωB97M-V_eV": {"adiabatic ionisation energy": 11.39, "adiabatic electron affinity": 2.96}}, {"species": "pyridine", "name": "pyridine", "spins": {"pyridine": "singlet", "pyridine⁺": "doublet"}, "in_ωB97M-V_eV": {"adiabatic ionisation energy": 9.12}, "notes": ["No form of pyridine⁻ was found that holds its electron and lies less than 1 eV above pyridine, in ωB97X-D3(BJ) and without zero-point energy."]}], "thresholds": [{"bond dissociation energy at 0 K": "NiCl2(py) → NiCl2 + pyridine", "eV": {"ωB97M-V": 1.38, "PBE0-D3(BJ)": 1.39, "r²SCAN-D4": 1.37, "B2GP-PLYP-D3(BJ)": 1.5}, "agreement": "They agree on its sign, and span 0.13 eV (9% of ωB97M-V's).", "of_which_eV": {"zero-point": -0.07, "spin–orbit": -0.01}}, {"dissociative ionisation": "e⁻ + NiCl2(py) → NiCl2⁺ + pyridine + 2 e⁻", "eV": {"ωB97M-V": 12.77, "PBE0-D3(BJ)": 12.65, "r²SCAN-D4": 12.72, "B2GP-PLYP-D3(BJ)": 12.93}, "agreement": "They agree on its sign, and span 0.28 eV (2% of ωB97M-V's).", "of_which_eV": {"zero-point": -0.07, "spin–orbit": -0.01}, "dissociation_energy_of_NiCl2(py)⁺_into_these_in_ωB97M-V_eV": 3.26}, {"dissociative ionisation": "e⁻ + NiCl2(py) → NiCl2 + pyridine⁺ + 2 e⁻", "eV": {"ωB97M-V": 10.5, "PBE0-D3(BJ)": 10.34, "r²SCAN-D4": 10.19, "B2GP-PLYP-D3(BJ)": 10.63}, "agreement": "They agree on its sign, and span 0.44 eV (4% of ωB97M-V's).", "of_which_eV": {"zero-point": -0.12, "spin–orbit": -0.01}, "dissociation_energy_of_NiCl2(py)⁺_into_these_in_ωB97M-V_eV": 0.99}, {"dissociative attachment": "e⁻ + NiCl2(py) → NiCl2⁻ + pyridine", "eV": {"ωB97M-V": -1.57, "PBE0-D3(BJ)": -1.44, "r²SCAN-D4": -1.26, "B2GP-PLYP-D3(BJ)": -1.93}, "agreement": "They agree on its sign, and span 0.67 eV (43% of ωB97M-V's).", "of_which_eV": {"zero-point": -0.08, "spin–orbit": -0.03}, "dissociation_energy_of_NiCl2(py)⁻_into_these_in_ωB97M-V_eV": 0.36}, {"ion pair": "e⁻ + NiCl2(py) → NiCl2⁻ + pyridine⁺ + e⁻", "eV": {"ωB97M-V": 7.55, "PBE0-D3(BJ)": 7.51, "r²SCAN-D4": 7.55, "B2GP-PLYP-D3(BJ)": 7.19}, "agreement": "They agree on its sign, and span 0.36 eV (5% of ωB97M-V's).", "of_which_eV": {"zero-point": -0.13, "spin–orbit": -0.03}}]}], "notes": ["In ωB97M-V the lowest dissociative ionisation here is e⁻ + NiCl2(py) → NiCl2 + pyridine⁺ + 2 e⁻, at 10.50 eV. It's the lowest in the other methods too.", "In ωB97M-V the lowest dissociative attachment here is e⁻ + NiCl2(py) → NiCl2⁻ + pyridine, at -1.57 eV. It's the lowest in the other methods too."]}, "structures": [{"species": "NiCl2(py)", "spin": "triplet", "⟨S²⟩_in_ωB97M-V": 2.01, "spins_relaxed": ["singlet", "triplet"], "electronic_energies_of_other_low_spins_over_this_one_eV": {"singlet": {"ωB97M-V": 0.53, "PBE0-D3(BJ)": 0.48, "r²SCAN-D4": 0.46, "B2GP-PLYP-D3(BJ)": 0.64, "note": "This is a mixture of spins (⟨S²⟩ is 0.80 in ωB97M-V), so the pure singlet's gap may differ much. It's probably about twice as large."}}, "in_ωB97X-D3(BJ)": {"parts": [{"part": "Ni", "count": 1, "Hirshfeld_charge_e": 0.34, "Hirshfeld_spin": 1.7}, {"part": "Cl", "count": 2, "distances_Å": {"Ni–Cl": 2.147}, "Hirshfeld_charge_e": -0.3, "Hirshfeld_spin": 0.11}, {"part": "py", "count": 1, "distances_Å": {"Ni–N": 2.021}, "Hirshfeld_charge_e": 0.27, "Hirshfeld_spin": 0.07}], "angles_degrees": {"Cl–Ni–Cl": [152], "Cl–Ni–N": [104]}, "zero_point_energy_eV": 2.571, "atoms_Å": "Ni 0.000 0.000 0.000; Cl 1.732 0.945 0.845; Cl -1.611 -0.069 -1.417; C 0.653 -1.987 2.060; C 0.544 -3.146 2.820; C -0.498 -4.032 2.550; C -1.395 -3.724 1.528; C -1.218 -2.545 0.812; N -0.213 -1.697 1.077; H 1.447 -1.255 2.223; H 1.272 -3.343 3.610; H -0.610 -4.952 3.130; H -2.227 -4.386 1.279; H -1.886 -2.249 0.001"}}, {"species": "NiCl2(py)⁺", "spin": "doublet", "⟨S²⟩_in_ωB97M-V": 1.59, "spins_relaxed": ["doublet", "quartet"], "electronic_energies_of_other_low_spins_over_this_one_eV": {"quartet": {"ωB97M-V": 0.01, "PBE0-D3(BJ)": -0.17, "r²SCAN-D4": -0.7, "B2GP-PLYP-D3(BJ)": 0.11}}, "starts_relaxed": {"by the learned potential": 44, "by DFT": 5}, "in_ωB97X-D3(BJ)": {"parts": [{"part": "Ni", "count": 1, "Hirshfeld_charge_e": 0.53, "Hirshfeld_spin": 1.72}, {"part": "Cl", "count": 1, "distances_Å": {"Ni–Cl": 2.207}, "Hirshfeld_charge_e": 0.0, "Hirshfeld_spin": -0.35}, {"part": "Cl", "count": 1, "distances_Å": {"Ni–Cl": 2.157}, "Hirshfeld_charge_e": 0.01, "Hirshfeld_spin": -0.41}, {"part": "py", "count": 1, "distances_Å": {"Ni–N": 1.94}, "Hirshfeld_charge_e": 0.46, "Hirshfeld_spin": 0.04}], "angles_degrees": {"Cl–Ni–Cl": [73], "Cl–Ni–N": [113, 174]}, "zero_point_energy_eV": 2.572, "atoms_Å": "Ni 0.000 0.000 0.000; Cl 1.622 1.393 0.548; Cl -0.051 1.609 -1.436; C 0.793 -1.692 2.169; C 0.757 -2.784 3.024; C -0.237 -3.747 2.845; C -1.165 -3.586 1.814; C -1.066 -2.470 0.997; N -0.103 -1.542 1.174; H 1.549 -0.910 2.268; H 1.501 -2.872 3.818; H -0.289 -4.618 3.504; H -1.959 -4.315 1.639; H -1.771 -2.307 0.178"}}, {"species": "NiCl2(py)⁻", "spin": "doublet", "⟨S²⟩_in_ωB97M-V": 0.76, "spins_relaxed": ["doublet", "quartet"], "starts_relaxed": {"by the learned potential": 26, "by DFT": 4}, "in_ωB97X-D3(BJ)": {"parts": [{"part": "Ni", "count": 1, "Hirshfeld_charge_e": -0.05, "Hirshfeld_spin": 0.94}, {"part": "Cl", "count": 2, "distances_Å": {"Ni–Cl": 2.257}, "Hirshfeld_charge_e": -0.48, "Hirshfeld_spin": 0.02}, {"part": "py", "count": 1, "distances_Å": {"Ni–N": 2.029}, "Hirshfeld_charge_e": 0.03, "Hirshfeld_spin": 0.02}], "angles_degrees": {"Cl–Ni–Cl": [154], "Cl–Ni–N": [103]}, "zero_point_energy_eV": 2.531, "atoms_Å": "Ni 0.000 0.000 0.000; Cl 1.836 0.936 0.922; Cl -1.713 -0.068 -1.468; C 0.618 -2.017 2.053; C 0.498 -3.184 2.807; C -0.547 -4.065 2.523; C -1.431 -3.740 1.494; C -1.237 -2.551 0.790; N -0.232 -1.711 1.066; H 1.412 -1.281 2.218; H 1.217 -3.392 3.604; H -0.670 -4.990 3.095; H -2.265 -4.395 1.232; H -1.890 -2.231 -0.028"}}], "notes_on_the_results": {"doubts": ["The methods disagree on the spin of NiCl2(py)⁺: the quartet is lower in PBE0-D3(BJ) and r²SCAN-D4, by up to 0.70 eV. The relaxed NiCl2(py)⁺ is taken as the doublet in every method.", "In ωB97M-V, NiCl2(py)⁺ is a mixture of spins (⟨S²⟩ is 1.59, against 0.75 for a pure doublet), and no energy is corrected for that.", "In ωB97M-V, NiCl(py) slid away from the electronic state that it started in.", "In ωB97M-V, NiCl(py)⁻ is a mixture of spins (⟨S²⟩ is 0.92, against 0.00 for a pure singlet), and no energy is corrected for that.", "The methods disagree on the spin of NiCl2⁺: the quartet is lower in PBE0-D3(BJ) and r²SCAN-D4, by up to 0.57 eV. The relaxed NiCl2⁺ is taken as the doublet in every method.", "The methods disagree on the spin of NiCl2⁺: in CCSD(T) the quartet, at the neutral's structure, is 0.12 eV below the relaxed doublet that is given, in electronic energy.", "In ωB97M-V, NiCl2⁺ is a mixture of spins (⟨S²⟩ is 1.50, against 0.75 for a pure doublet), and no energy is corrected for that.", "In B2GP-PLYP-D3(BJ), NiCl2(py)⁺ at the neutral's structure slid away from the electronic state that it started in.", "In r²SCAN-D4 the adiabatic ionisation energy is above the vertical one, by up to 0.31 eV in electronic energy, which a method's own lowest structures and states couldn't give. These are single points on ωB97X-D3(BJ)'s, so at least one of the two values is poor there."]}, "run_times": ["ωB97X-D3(BJ) relaxations of a neutral species, with its vibrations, and its single points in four functionals and with spin–orbit coupling, and its ions at that structure, its Hartree–Fock orbitals and its dipole in small fields, in PySCF, 2 runs (13 to 14 atoms): 2,120 to 3,821 s each on 8 vCPUs (Intel Xeon).", "search over the ions' shapes, conformers and spins, with the learned potential OrbMol-v2, 4 runs (3 to 14 atoms): 20 to 64 s each on 4 vCPUs (AMD EPYC, Intel Xeon).", "ωB97X-D3(BJ) relaxations of a cation, with its vibrations, and its single points in four functionals and with spin–orbit coupling, in PySCF, 2 runs (13 to 14 atoms): 2,203 to 2,459 s each on 8 vCPUs (AMD EPYC, Intel Xeon).", "ωB97X-D3(BJ) relaxations of an anion, with its vibrations, and its single points in four functionals and with spin–orbit coupling, in PySCF, 3 runs (13 to 14 atoms): 1,104 to 4,039 s each on 8 vCPUs (AMD EPYC).", "search over shapes, conformers and spins, with the learned potential OrbMol-v2 (13 atoms): 31 s on 4 vCPUs (Intel Xeon).", "ωB97X-D3(BJ) relaxations of a neutral species, with its vibrations, and its single points in four functionals and with spin–orbit coupling, and its ions at that structure, its Hartree–Fock orbitals and its dipole in small fields, in PySCF, 3 runs (1 to 11 atoms): 20 to 590 s each on 4 vCPUs (AMD EPYC).", "ωB97X-D3(BJ) relaxations of a cation, with its vibrations, and its single points in four functionals and with spin–orbit coupling, in PySCF, 3 runs (1 to 11 atoms): 14 to 1,861 s each on 4 vCPUs (AMD EPYC, Intel Xeon).", "ωB97X-D3(BJ) relaxations of an anion, with its vibrations, and its single points in four functionals and with spin–orbit coupling, in PySCF, 2 runs (1 to 3 atoms): 13 to 558 s each on 4 vCPUs (AMD EPYC).", "ωB97X-D3(BJ) relaxations of an anion, in PySCF (11 atoms): 216 s on 4 vCPUs (AMD EPYC)."]}